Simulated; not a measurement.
{"material": "amorphous SiO₂/largely crystalline HfO₂ with an oxide layer of 75% Y and 25% Ge", "family": "dipole layers between amorphous silica and largely crystalline hafnia", "design": {"dopant": "Y", "codopant": "Ge", "share": 25}, "added_cations_1e14_per_cm2": {"Ge": 1.81, "Y": 5.44}, "method": "Learned potentials made this structure. NEP89 quenched the two films, and PET-MAD relaxed them, and then, with every mass set to 25 u, melted the middle of the stack at 5000 K, held it at 3200 K for 4.5 ps, cooled it to 1400 K in 9 ps and then to 100 K, and relaxed it. r²SCAN at 500 eV (PAW, Γ point, dipole correction) then relaxed it for up to 12 steps, towards 0.12 eV/Å. Atoms tagged 0 stayed where the potentials put them, and those tagged 2 moved as one body. The undoped stacks' and crystalline oxides' values were calculated beforehand in the DFT code, with the same PAW files. A threshold shift is the vacuum step of a blank, which is the same stack with a layer of HfO₂, less this stack's.", "check_against_measurements": "This method missed its check: for six elements, differences between mean shifts were 0.32 V off, where 0.25 was allowed and predicting no change gives 0.44. That supports a large change's direction, and not its size. The other quantities are unchecked. No measured shift was compared for Ge. Measured with Y alone, in other stacks: −0.14 V for 0.1 nm of its oxide, and −0.22 V for 0.7 nm (Zheng et al., IEEE Transactions on Electron Devices, 2022).", "limits": "There is no silicon channel, gate metal or fixed charge, and the layer was put at the interface by hand. The potentials have no explicit long-range electrostatics. PET-MAD's energies favour large dipoles more than r²SCAN's do, so it probably exaggerates differences between layers. The slab's free faces can set its gap. The melt's height is fixed by an assumed volume for each oxide, which the added thickness mostly repeats.", "note": "This is one small glass. Its step scatters from glass to glass by 0.6 to 1.2 V, depending on the layer, so only the mean of many is a prediction. A state's shares are as the DFT code divides it among the atoms, and another division would give other shares.", "zero_of_the_shifts": "The blank only adds HfO₂ to HfO₂, which should shift nothing, yet its vacuum step lies 0.26 ± 0.05 V from that of the stack with no layer, for an unknown cause. So the zero of these shifts is unsure by about that much, and those from the blank were mostly more negative than the measured ones.", "threshold_shift_of_all_cells_V": {"mean": -0.322, "standard_error": 0.075, "cells": 128, "mean_from_the_stack_with_no_layer": -0.057}, "r2SCAN": {"vacuum_step_hafnia_less_silica_eV": -0.322, "slab_gap_eV": 3.976, "highest_filled_state_shares": {"O": 0.96, "Si": 0.0, "Hf": 0.04, "Y": 0.0, "Ge": 0.0}, "lowest_empty_state_shares": {"O": 0.65, "Si": 0.13, "Hf": 0.08, "Y": 0.02, "Ge": 0.13}, "threshold_shift_V": -0.974, "largest_force_left_eV_per_angstrom": 0.113, "dopants": {"Ge": {"effective_coordination_number": 3.89, "oxygen_bond_angstrom": 1.752, "share_of_its_oxygens_on_Si": 0.5, "share_of_its_oxygens_on_Hf": 0.25}, "Y": {"effective_coordination_number": 5.57, "oxygen_bond_angstrom": 2.26, "share_of_its_oxygens_on_Si": 0.32, "share_of_its_oxygens_on_Hf": 0.75}}, "Si_O_Si_bridges": 39, "oxygens_on_one_Si": 18, "O_O_bonds": 0}, "structure_from_the_learned_potentials": {"cell_angstrom": [10.5, 10.5, 29.0], "elements": "O O Si O O O O Si O O O Si O O O Si O Si Si O O O O O O O Si O Si Si O O O Si O O Si O Si O Si O O O O Si O O Si O Si O O O O Si O O Si O O Si Si O O Si Si O Si Si O O O O Hf O O O O O O O O O Hf Hf O Hf Hf O O Hf O Hf O O O Hf O Hf Hf O O O O O O Hf Hf O O O Hf Hf O O Hf O Hf O O Hf O O O Hf O O O O Hf Hf O Hf O O O Hf O O O O Hf Hf Y Ge O O O O O O Y O Y O Y Y O O O O Ge O Y", "tags": "100010011000011001001011001001101010111110011001111100111000010011110011221211122212221211122112112121212221221112121211222212211112221121112121111111111111111111111", "positions_angstrom": [[6.365, 8.914, 9.854], [10.329, 9.98, 5.392], [3.38, 1.358, 6.095], [6.757, 5.049, 8.288], [0.953, 9.366, 9.75], [6.169, 8.656, 5.591], [4.841, 9.188, 7.774], [2.21, 8.639, 10.523], [5.215, 4.244, 12.88], [3.032, 5.545, 5.166], [8.821, 7.913, 5.467], [7.364, 7.682, 6.135], [7.902, 3.769, 6.319], [8.498, 7.169, 10.18], [3.047, 2.025, 10.291], [0.332, 0.782, 6.21], [10.494, 8.426, 7.5], [4.168, 2.041, 9.113], [10.331, 9.633, 8.589], [9.469, 2.91, 8.316], [9.222, 4.541, 10.501], [4.723, 3.605, 8.916], [5.243, 5.642, 10.638], [5.213, 0.817, 9.452], [10.488, 4.592, 6.611], [1.016, 7.548, 5.201], [10.174, 3.6, 9.577], [3.54, 8.05, 5.829], [9.413, 3.357, 6.755], [4.818, 5.749, 12.222], [1.825, 5.853, 15.054], [0.295, 0.471, 7.813], [2.048, 4.152, 11.421], [10.304, 8.426, 5.87], [10.052, 7.551, 14.768], [1.853, 0.997, 5.774], [10.132, 9.138, 14.927], [5.615, 6.782, 13.187], [4.873, 1.397, 16.192], [7.176, 4.024, 14.42], [1.816, 2.561, 11.186], [9.912, 2.078, 5.888], [6.963, 6.157, 5.831], [6.768, 3.592, 10.64], [0.816, 4.681, 9.087], [3.625, 4.202, 5.932], [1.872, 6.428, 7.332], [9.863, 7.236, 19.91], [7.767, 8.34, 9.249], [3.658, 9.29, 10.103], [5.908, 4.486, 9.61], [1.985, 8.641, 12.099], [3.558, 1.579, 7.702], [3.666, 2.724, 5.243], [5.023, 2.682, 15.158], [5.01, 9.684, 9.309], [2.311, 7.038, 9.998], [4.324, 0.111, 5.628], [2.386, 6.914, 5.848], [5.187, 4.408, 6.3], [7.48, 7.823, 7.734], [5.305, 6.953, 14.84], [4.714, 9.126, 6.172], [2.556, 3.998, 7.156], [9.64, 9.542, 16.414], [9.226, 6.082, 11.158], [5.547, 4.055, 14.533], [1.523, 1.743, 12.544], [6.7, 4.818, 6.677], [1.29, 4.928, 7.568], [6.619, 7.376, 15.704], [8.831, 9.585, 9.191], [6.387, 5.767, 23.769], [1.137, 8.521, 22.009], [6.412, 3.492, 18.541], [1.129, 5.793, 21.817], [3.404, 0.769, 15.985], [2.853, 7.214, 20.042], [1.136, 7.588, 18.137], [4.641, 8.523, 21.997], [4.64, 0.548, 21.812], [6.388, 0.517, 23.765], [7.913, 4.832, 18.029], [2.885, 5.768, 23.763], [9.89, 9.641, 22.306], [8.135, 1.804, 23.402], [4.372, 7.337, 18.048], [8.136, 7.053, 23.399], [1.138, 6.093, 19.687], [2.833, 4.706, 20.116], [2.104, 3.131, 16.026], [4.637, 1.806, 23.396], [4.636, 3.271, 22.006], [1.495, 1.014, 16.321], [6.424, 7.152, 19.63], [9.887, 8.206, 23.834], [4.796, 4.65, 18.227], [1.121, 0.846, 19.707], [6.385, 8.208, 23.821], [4.617, 6.077, 19.668], [4.637, 7.058, 23.39], [6.349, 1.98, 19.89], [6.385, 2.958, 23.83], [1.029, 2.072, 18.007], [1.133, 3.269, 22.006], [9.884, 5.764, 23.769], [8.143, 8.518, 22.009], [10.283, 1.239, 13.4], [9.882, 4.388, 22.299], [9.884, 2.956, 23.827], [6.373, 9.952, 20.185], [9.978, 9.88, 20.066], [9.924, 8.695, 18.402], [2.884, 4.389, 22.299], [4.501, 9.905, 18.196], [2.89, 8.207, 23.82], [4.683, 0.69, 19.705], [9.89, 0.515, 23.778], [7.648, 3.876, 12.406], [2.828, 9.873, 20.186], [2.884, 2.957, 23.826], [2.89, 9.64, 22.295], [8.142, 0.542, 21.821], [4.638, 5.793, 21.814], [8.477, 7.356, 17.791], [1.135, 1.804, 23.398], [2.891, 0.516, 23.763], [8.924, 2.422, 12.7], [9.907, 4.725, 20.075], [8.071, 10.031, 18.176], [8.151, 6.118, 19.659], [6.387, 4.389, 22.3], [8.133, 3.264, 22.006], [1.134, 7.055, 23.398], [1.266, 4.89, 17.935], [10.275, 1.641, 15.315], [8.134, 5.792, 21.817], [2.897, 8.618, 18.571], [0.252, 6.365, 11.638], [2.962, 1.842, 19.766], [1.132, 0.546, 21.817], [6.132, 0.416, 15.982], [6.394, 9.64, 22.295], [8.059, 0.802, 19.733], [9.806, 3.491, 18.282], [1.197, 4.653, 16.054], [9.264, 10.057, 13.868], [5.001, 5.366, 15.28], [1.164, 9.767, 14.851], [9.81, 1.876, 19.864], [8.318, 5.737, 12.452], [4.06, 7.914, 15.018], [8.546, 6.216, 15.891], [4.912, 2.076, 17.72], [8.214, 0.728, 16.264], [9.943, 4.509, 16.098], [2.169, 7.744, 14.08], [2.97, 3.421, 18.279], [7.989, 2.184, 17.865], [3.234, 6.172, 12.415], [6.466, 4.656, 20.198], [1.338, 10.128, 17.965], [1.904, 5.875, 11.218], [0.391, 2.42, 10.382], [6.261, 8.528, 17.886]]}, "structure_after_r2SCAN": {"cell_angstrom": [10.5, 10.5, 29.0], "elements": "O O Si O O O O Si O O O Si O O O Si O Si Si O O O O O O O Si O Si Si O O O Si O O Si O Si O Si O O O O Si O O Si O Si O O O O Si O O Si O O Si Si O O Si Si O Si Si O O O O Hf O O O O O O O O O Hf Hf O Hf Hf O O Hf O Hf O O O Hf O Hf Hf O O O O O O Hf Hf O O O Hf Hf O O Hf O Hf O O Hf O O O Hf O O O O Hf Hf O Hf O O O Hf O O O O Hf Hf Y Ge O O O O O O Y O Y O Y Y O O O O Ge O Y", "tags": "100010011000011001001011001001101010111110011001111100111000010011110011221211122212221211122112112121212221221112121211222212211112221121112121111111111111111111111", "positions_angstrom": [[6.375, 8.947, 9.848], [10.329, 9.98, 5.392], [3.38, 1.358, 6.095], [6.757, 5.049, 8.288], [0.959, 9.408, 9.715], [6.169, 8.656, 5.591], [4.841, 9.188, 7.774], [2.232, 8.684, 10.438], [5.295, 4.48, 12.732], [3.032, 5.545, 5.166], [8.821, 7.913, 5.467], [7.364, 7.682, 6.135], [7.902, 3.769, 6.319], [8.52, 7.224, 10.143], [3.039, 2.025, 10.254], [0.332, 0.782, 6.21], [10.494, 8.426, 7.5], [4.18, 2.051, 9.104], [10.331, 9.633, 8.589], [9.469, 2.91, 8.316], [9.191, 4.617, 10.457], [4.723, 3.605, 8.916], [5.263, 5.776, 10.479], [5.254, 0.849, 9.425], [10.488, 4.592, 6.611], [1.016, 7.548, 5.201], [10.148, 3.641, 9.58], [3.54, 8.05, 5.829], [9.413, 3.357, 6.755], [4.856, 5.958, 12.053], [1.843, 6.011, 14.654], [0.295, 0.471, 7.813], [2.185, 4.241, 11.302], [10.304, 8.426, 5.87], [10.066, 7.742, 14.456], [1.853, 0.997, 5.774], [10.06, 9.33, 14.576], [5.652, 7.047, 12.944], [4.833, 1.618, 15.889], [7.148, 4.341, 14.402], [1.879, 2.66, 11.17], [9.912, 2.078, 5.888], [6.963, 6.157, 5.831], [6.748, 3.658, 10.62], [0.806, 4.692, 9.077], [3.625, 4.202, 5.932], [1.872, 6.428, 7.332], [9.86, 7.553, 19.534], [7.768, 8.375, 9.234], [3.67, 9.354, 10.062], [5.892, 4.522, 9.582], [1.959, 8.74, 11.991], [3.558, 1.579, 7.702], [3.666, 2.724, 5.243], [4.962, 2.96, 14.919], [5.034, 9.719, 9.293], [2.322, 7.103, 9.904], [4.324, 0.111, 5.628], [2.386, 6.914, 5.848], [5.187, 4.408, 6.3], [7.48, 7.823, 7.734], [5.294, 7.264, 14.582], [4.714, 9.126, 6.172], [2.556, 3.998, 7.156], [9.537, 9.737, 16.037], [9.258, 6.154, 11.121], [5.512, 4.354, 14.402], [1.607, 1.889, 12.547], [6.7, 4.818, 6.677], [1.29, 4.928, 7.568], [6.616, 7.67, 15.414], [8.822, 9.626, 9.158], [6.369, 6.103, 23.36], [1.118, 8.857, 21.599], [6.395, 3.787, 18.162], [1.11, 6.13, 21.408], [3.381, 0.989, 15.622], [2.834, 7.527, 19.641], [1.124, 7.873, 17.72], [4.622, 8.859, 21.588], [4.621, 0.884, 21.402], [6.369, 0.853, 23.355], [7.897, 5.113, 17.613], [2.866, 6.105, 23.354], [9.871, 9.977, 21.897], [8.117, 2.14, 22.992], [4.357, 7.632, 17.655], [8.117, 7.389, 22.99], [1.122, 6.398, 19.28], [2.809, 5.024, 19.698], [2.076, 3.357, 15.623], [4.618, 2.142, 22.986], [4.617, 3.608, 21.597], [1.477, 1.294, 15.94], [6.407, 7.447, 19.243], [9.868, 8.542, 23.424], [4.78, 4.926, 17.833], [1.097, 1.146, 19.31], [6.366, 8.545, 23.411], [4.599, 6.38, 19.258], [4.618, 7.394, 22.981], [6.33, 2.302, 19.53], [6.366, 3.294, 23.421], [1.008, 2.36, 17.618], [1.114, 3.605, 21.596], [9.866, 6.1, 23.36], [8.124, 8.854, 21.599], [10.246, 1.37, 13.109], [9.864, 4.724, 21.89], [9.865, 3.292, 23.417], [6.349, 10.266, 19.763], [9.97, 10.196, 19.672], [9.903, 8.982, 18.028], [2.865, 4.725, 21.89], [4.481, 10.202, 17.803], [2.872, 8.544, 23.411], [4.661, 1.005, 19.304], [9.872, 0.852, 23.368], [7.597, 4.042, 12.375], [2.8, 10.186, 19.775], [2.866, 3.294, 23.416], [2.871, 9.977, 21.886], [8.124, 0.878, 21.412], [4.62, 6.129, 21.404], [8.467, 7.619, 17.438], [1.117, 2.141, 22.988], [2.873, 0.853, 23.353], [8.81, 2.558, 12.59], [9.889, 5.041, 19.653], [8.072, 10.318, 17.815], [8.145, 6.42, 19.253], [6.368, 4.726, 21.891], [8.115, 3.601, 21.597], [1.115, 7.391, 22.988], [1.237, 5.165, 17.517], [10.198, 1.835, 14.992], [8.116, 6.128, 21.408], [2.88, 8.918, 18.177], [0.294, 6.394, 11.554], [2.933, 2.152, 19.377], [1.114, 0.882, 21.408], [6.102, 0.67, 15.634], [6.375, 9.977, 21.886], [8.038, 1.123, 19.342], [9.779, 3.765, 17.884], [1.156, 4.863, 15.668], [9.194, 10.205, 13.491], [4.92, 5.695, 15.04], [1.068, 10.029, 14.512], [9.787, 2.193, 19.474], [8.375, 5.863, 12.44], [4.069, 8.249, 14.743], [8.49, 6.414, 15.543], [4.877, 2.319, 17.399], [8.176, 0.981, 15.907], [9.912, 4.725, 15.68], [2.124, 7.986, 13.959], [2.946, 3.71, 17.894], [7.955, 2.455, 17.49], [3.287, 6.328, 12.279], [6.464, 4.967, 19.787], [1.299, 10.41, 17.56], [1.95, 5.954, 11.153], [0.387, 2.507, 10.45], [6.259, 8.84, 17.547]]}, "run_times": ["melt and quench of 2 cells with the learned potential PET-MAD, 64 runs (165 atoms): 2,286 to 6,324 s each on 4 vCPUs (AMD EPYC, Intel Xeon).", "r²SCAN relaxation, 128 runs (165 atoms): 93 to 1,275 s each on 16 vCPUs (AMD EPYC, Intel Xeon).", "HSE06 single point, 4 runs (165 atoms): 415 to 929 s each on 16 vCPUs (AMD EPYC, Intel Xeon)."]}